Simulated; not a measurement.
{"formula": "NiMoO4", "space_group": "Cmcm", "property": "band gap", "method": {"name": "HSE06, without phonons or spin–orbit coupling", "program": "dft", "known_error": "In our tests on 44 magnetic insulators of 3d metals, HSE06 missed the measured gap, mostly an edge of absorption, by 0.7 eV on average, and was usually too wide."}, "notes": ["HSE06's band edges were sought on its k-mesh, at points where the ground state's bands lie at or near their edges, and where its own levels pointed to a narrower gap. So a place that symmetry doesn't fix is usually taken from those bands, and is only rough.", "Excitations within a partly filled d shell can absorb light far below this gap.", "Coordinates of k are in the reciprocal axes of the conventional cell.", "The remaining notes are on the crystal's structure and ground state.", "r²SCAN+U can choose the wrong magnetic order, or give one to a crystal that really has none."], "structure": {"cell": {"a": 5.697, "b": 8.578, "c": 6.228}, "sites": [["Ni", "4a", 0, 0, 0], ["Mo", "4c", 0, 0.3547, 0.25], ["O", "8f", 0, 0.2356, 0.0249], ["O", "8g", 0.2414, 0.9777, 0.25]], "relaxed_in": "r²SCAN+U (U = 2.4 eV on Ni and 2.7 eV on Mo)", "starting_structure": "a calculated one from the Open Quantum Materials Database"}, "values": {"band_gap_eV": 4.66, "gap_type": "indirect", "valence_top_at": "zone-boundary point k = (0, 1, 0)", "conduction_bottom_at": "near k = (0, 0.78, 0.4)", "least_direct_gap_eV": 4.76, "least_direct_gap_at": "zone-boundary point k = (0, 1, 0)", "sizes_of_the_largest_moments_within_atomic_spheres_μB": {"Ni": 1.72}}, "measured": ["Measured on NiMoO4 (C2/m): band gap 2.2 eV.", "Measured on NiMoO4 (monoclinic alpha-NiMoO4, C2/m): band gap 2.35 eV (powder, UV-Vis absorption).", "Measured on NiMoO4 (C2/m): ordered moment 1.45 μB (for Ni, 1.5 K, neutron powder diffraction).", "Measured on NiMoO4 (C2/m): ordered moment 1.62 μB (for Ni, 1.5 K, neutron powder diffraction).", "Measured on NiMoO4 (C2/m): smallest direct gap 2.99 eV (single crystal, 295 K, optical absorption)."], "ground_state": {"method": "r²SCAN+U", "program": "dft", "energy_above_hull_meV_per_atom": 11, "band_gap_eV": 3.63, "magnetic_order": "antiferromagnetic"}, "notes_on_the_results": {"notes": ["The remaining notes are on the crystal's structure and ground state.", "The crystal lies 11 meV per atom above another structure of this formula, one from the Materials Project in space group P2/c."]}, "run_times": {"this_property": ["HSE06 single point with band energies (12 atoms, 45 k-points, bands at 8 k-points, spin-polarised): 31 s on 16 vCPUs (AMD EPYC)."]}}